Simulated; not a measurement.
{"subject": "Diffusion of one Mn adatom on Mo(110) under 1.5% of biaxial compression", "series": ["Adatoms on Mo(110) under 1.5% of biaxial compression, in which the adatom changes", "Mn adatoms on Mo(110), under strain, in which the biaxial strain changes"], "substrate": "The cell has Mo₆₄ and one adatom, in 10.73 × 10.73 Å at 109°, and is 22.2 Å high. It was cut from the bcc crystal (a = 3.143 Å in r²SCAN+rVV10), with close-packed rows along x, and its lowest 32 atoms are held. The clean slab was relaxed in each semilocal method, also from one random shake, which found nothing lower by over 0.02 eV. No other reconstruction was tried, whatever the real face does.", "method": {"r²SCAN+rVV10": "Plane-wave PAW in the DFT code, with a cutoff of 510 eV (the middle of a smooth one), 3 × 3 k-points centred on Γ, Gaussian smearing of 0.15 eV extrapolated to zero, and a dipole correction. Spin is collinear, with a free moment. Each site and saddle is converged to 0.03 eV/Å on DFT's own forces, and each saddle's DFT curvature along its path is negative or nearly zero, unless a doubt says otherwise. Forces had an SCF tolerance of 1e-6 eV an atom, which is looser than the default. Each energy had the default, and the program's search for lower electronic states.", "PBEsol": "Converged in the same way at its own lattice constant (-0.4%), with a cutoff of 420 eV. Its points began at r²SCAN+rVV10's, and it had no search of its own for other sites or paths.", "RPBE": "Converged in the same way at its own lattice constant (+1.0%), with a cutoff of 420 eV. Its points began at r²SCAN+rVV10's, and it had no search of its own for other sites or paths.", "search": "The learned potential PET-OMat-S v1.0.0, corrected to this case's 31 r²SCAN+rVV10 points, proposed the structures. From 6 unlike places it found 1 site and traced 2 paths between sites, and 5 exchanges with one surface atom, of which DFT followed the lowest if it came within about 0.6 eV of the hops. Every energy here is DFT's, but which sites a saddle joins, and the stability of each point in other directions, rest on that corrected potential. An exchange that DFT didn't follow can still end far below the adatom's lowest site.", "left_out": "The energies have no zero-point or thermal part, and no spin–orbit coupling. The cell is neutral, and the surface has no defects but those named."}, "known_errors": ["No measurement on a strained, capped, alloyed or partly covered metal was compared. Against 87 measured barriers on flat faces, mostly of metals, r²SCAN+rVV10's median error is 26% (0.08 eV), more often too high than too low, which misses our mark of 20%. Between cases that share an adatom or a substrate and differ by over 0.1 eV, it has the right order in 169 of 186 pairs, with a mean error of 47% of the mean difference. The measurements have errors too, and those of different laboratories sometimes differ severalfold. On the 67 that all three have, the median errors are 25% in r²SCAN+rVV10, 26% in PBEsol and 19% in RPBE.", "Against 26 measured adsorption energies of metal atoms, nearly all on metals, r²SCAN+rVV10's median error is 26% (0.53 eV; always guessing the measured median gives 15%), and it binds too strongly in 21. That misses our mark of 10%.", "A harder search from other starts, begun on another potential, was made for 24 random cases of this sort. It changed none of 31 barriers by over 0.03 eV, and 2 more had a value in only one of the searches. Rearranged structures are only met by chance, and it met one over 0.1 eV below the usual search's lowest in 1 of those cases. In one its lowest site was 1.6 eV (20%) higher.", "In 15 random cases on flat metals, two more layers with a finer k-mesh and more vacuum changed barriers by a mean of 0.01 eV (2% of their mean size) and at most 0.03 eV, and adsorption energies by a mean of 0.04 eV (1% or less of their mean size) and at most 0.14 eV. In 1 case the larger cell gave no barrier. In one more the two cells' lowest sites were unlike structures, 2.8 eV apart.", "In 11 random cases on flat metals, a wider cell changed barriers by a mean of 0.01 eV (3% of their mean size) and at most 0.07 eV, and adsorption energies by a mean of 0.04 eV (1% of their mean size) and at most 0.11 eV. In one more the two cells' lowest sites were unlike structures, 1.1 eV apart."], "meanings": "An adsorption energy is from the clean slab and the free atom, and is negative where the atom binds. A barrier for hopping is the highest saddle on the lowest route that was found from the adatom's lowest site to a copy of it, less that site's energy. A structure counts as rearranged, and not as a site, if an atom of the slab has left its place, or if the adatom lies over 2 Å below where it would touch the slab from above (by covalent radii).", "energies_eV": {"barrier for hopping, in the easiest direction": {"r²SCAN+rVV10": 0.266, "PBEsol": 0.305, "RPBE": 0.254}, "adsorption energy": {"r²SCAN+rVV10": -3.324, "PBEsol": -3.705, "RPBE": -2.858}}, "agreement_between_methods": ["The barrier for hopping spans 0.051 eV among these 3 methods, or 19% of their mean size.", "The adsorption energy spans 0.847 eV among these 3 methods, or 26% of their mean size.", "They agree on the sign of each energy that more than one of them gives."], "rates_per_second": {"about": "At 25, 100, 250 and 400 °C, for crossing one copy of that saddle from the site that its barrier counts from, by transition-state theory with no tunnelling or recrossing. Every method takes r²SCAN+rVV10's prefactors, which treat the adatom alone, on a held slab, as a quantum harmonic oscillator. The prefactors haven't been checked against measurements, and an error of 0.1 eV in a barrier changes a rate 49-fold at 25 °C and 5.6-fold at 400 °C.", "hopping, in the easiest direction": {"prefactor": "2.2e12, 2.2e12, 2.2e12, 2.2e12 (from vibrations of 2.0, 2.9 and 5.4 THz at the site, and 2.7 and 5.3 THz across the saddle)", "r²SCAN+rVV10": "7.0e7, 5.6e8, 6.0e9, 2.2e10", "PBEsol": "1.5e7, 1.7e8, 2.5e9, 1.1e10", "RPBE": "1.1e8, 8.1e8, 7.8e9, 2.7e10", "fastest_over_slowest": "7.3, 4.9, 3.1, 2.4"}}, "routes_in_r²SCAN+rVV10": {"barrier for hopping, in the easiest direction": "Routes of this height span the whole plane. On the corrected potential one of them has 1 move, of 2.7 Å, and advances by (-2.7, 0.0) Å."}, "sites_and_saddles_in_r²SCAN+rVV10": {"lowest site": {"place": "a long bridge (the lattice's own site)", "nearest_neighbours_A": "2 Mo at 2.62, 2 Mo at 2.97", "height_over_the_clean_slab's_outermost_atom_A": 2.08, "most_displaced_atom_of_the_slab": "Mo, by 0.05 Å", "adatom's_Bader_charge_e": 0.25, "adatom's_Hirshfeld_moment_muB": 4.39, "cell's_moment_muB": 3.59, "change_in_the_work_function_eV": -0.48, "atoms_around_the_adatom_A": "Mn 0.00 0.00 0.00; Mo -0.91 -1.29 -2.09; Mo 0.91 1.29 -2.09; Mo 1.77 -1.25 -2.04; Mo -1.77 1.25 -2.04; Mo 0.00 0.00 -4.27"}, "saddle of the hop": {"energy_over_the_lowest_site_eV": 0.266, "place": "a short bridge", "nearest_neighbours_A": "2 Mo at 2.58", "height_over_the_clean_slab's_outermost_atom_A": 2.15, "most_displaced_atom_of_the_slab": "Mo, by 0.06 Å", "adatom's_Bader_charge_e": 0.29, "adatom's_Hirshfeld_moment_muB": 4.46, "cell's_moment_muB": 3.72, "change_in_the_work_function_eV": -0.53, "adatom's_rough_share_of_the_motion_along_the_path": 0.99, "atoms_around_the_adatom_A": "Mn 0.00 0.00 0.00; Mo -1.40 -0.02 -2.17; Mo 1.40 0.02 -2.17; Mo -0.43 -2.50 -2.11; Mo 0.43 2.50 -2.11; Mo -2.23 2.52 -2.12; Mo 2.23 -2.52 -2.12"}}, "clean_surface": {"work_function_eV": {"r²SCAN+rVV10": 4.82, "PBEsol": 4.78, "RPBE": 4.5}, "top_layer's_d_band_centre_from_the_Fermi_level_eV": {"r²SCAN+rVV10": {"Mo": -0.24}}}, "free_atom": {"moment_muB": {"r²SCAN+rVV10": 5.0, "PBEsol": 5.0, "RPBE": 5.0}}, "run_times": ["r²SCAN+rVV10 relaxation of a bulk metal in the DFT code (1 atoms): 9 s on 8 vCPUs (AMD EPYC).", "r²SCAN+rVV10 relaxation of a clean slab (64 atoms): 350 s on 16 vCPUs (AMD EPYC).", "search for sites and paths on the learned potential PET-OMat-S v1.0.0 (65 atoms): 113 s on 8 vCPUs (AMD EPYC).", "r²SCAN+rVV10 single points that steer the search in the DFT code, 4 runs (65 atoms): 188 to 391 s each on 16 vCPUs (AMD EPYC 9755, Intel Xeon).", "search for sites and paths on the learned potential PET-OMat-S v1.0.0, corrected to the DFT points so far, 3 runs (65 atoms): 151 to 360 s each on 8 vCPUs (AMD EPYC).", "r²SCAN+rVV10 points that settle a minimum, and its search for lower states, in the DFT code, 2 runs (65 atoms): 1,079 to 1,432 s each on 16 vCPUs (AMD EPYC, Intel Xeon).", "r²SCAN+rVV10 points that settle a saddle, and its search for lower states, in the DFT code, 2 runs (65 atoms): 1,179 to 2,235 s each on 16 vCPUs (AMD EPYC).", "r²SCAN+rVV10 single point of a clean slab, with the search for lower states, in the DFT code (64 atoms): 706 s on 16 vCPUs (Intel Xeon).", "r²SCAN+rVV10 states of a free atom in the DFT code (1 atoms): 39 s on 8 vCPUs (AMD EPYC).", "r²SCAN+rVV10 single points for the adatom's vibrations in the DFT code, 2 runs (65 atoms): 1,051 to 1,087 s each on 16 vCPUs (Intel Xeon).", "PBEsol relaxation of a bulk metal in the DFT code (1 atoms): 7 s on 8 vCPUs (AMD EPYC).", "PBEsol relaxation of a clean slab, 2 runs (64 atoms): 42 to 291 s each on 16 vCPUs (AMD EPYC, Intel Xeon).", "PBEsol single point of a clean slab, with the search for lower states, in the DFT code (64 atoms): 286 s on 16 vCPUs (AMD EPYC).", "PBEsol states of a free atom in the DFT code (1 atoms): 10 s on 8 vCPUs (AMD EPYC).", "PBEsol points that settle a saddle, and its search for lower states, in the DFT code (65 atoms): 377 s on 16 vCPUs (AMD EPYC).", "PBEsol points that settle a minimum, and its search for lower states, in the DFT code (65 atoms): 1,038 s on 16 vCPUs (Intel Xeon).", "RPBE relaxation of a bulk metal in the DFT code (1 atoms): 7 s on 8 vCPUs (AMD EPYC).", "RPBE relaxation of a clean slab, 2 runs (64 atoms): 47 to 300 s each on 16 vCPUs (AMD EPYC, Intel Xeon).", "RPBE single point of a clean slab, with the search for lower states, in the DFT code (64 atoms): 349 s on 16 vCPUs (AMD EPYC).", "RPBE states of a free atom in the DFT code (1 atoms): 13 s on 8 vCPUs (AMD EPYC).", "RPBE points that settle a saddle, and its search for lower states, in the DFT code (65 atoms): 1,763 s on 16 vCPUs (Intel Xeon).", "RPBE points that settle a minimum, and its search for lower states, in the DFT code (65 atoms): 1,557 s on 16 vCPUs (Intel Xeon)."]}